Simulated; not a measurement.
{"series": "Responses to fields and strains: ZrO2 with n Sc on cation sites and n Nb on cation sites, in a cell of 32 formula units, stress-free", "what_changes": "the number n", "about": "These values are gathered from the members' own records, and the series may have further members that aren't given here. A pair of members is compared in the methods that have both. The methods disagree on it if two put it in opposite orders, each by more than any stated margin, and it's otherwise too close to tell if one is within that margin. Signs are counted likewise. A percentage is null where the mean size is within the margin. Agreement between methods doesn't show that they're right.", "quantities": [{"quantity": "the polar phase's mean static permittivity", "methods_and_checks": ["DFT, for one domain at 0 K, from structures that the learned potential PET-MAD proposed. Each functional has its own relaxations. Against measurements, the static permittivity of stress-free cells in r²SCAN+rVV10 had errors of −31 to +145% (8 values) in HfO2 and its alloys and −11 to +27% (6 values) in ZrO2 and its alloys."], "members": [{"member": "n = 0 (Zr32O64)", "r²SCAN+rVV10": 25.0, "r²SCAN": 25.8, "PBEsol": 26.4, "LDA": 24.5, "HSE06": 24.8}, {"member": "n = 1 (Zr30ScNbO64)", "r²SCAN+rVV10": 25.5, "r²SCAN": 26.3, "PBEsol": 26.8, "LDA": 24.9, "HSE06": 25.3}, {"member": "n = 2 (Zr28Sc2Nb2O64)", "r²SCAN+rVV10": 25.8, "r²SCAN": 26.7, "PBEsol": 27.1, "LDA": 25.2, "HSE06": 25.6}, {"member": "n = 4 (Zr24Sc4Nb4O64)", "r²SCAN+rVV10": 26.6, "r²SCAN": 27.6, "PBEsol": 28.0, "LDA": 25.9, "HSE06": 26.6}], "agreement": {"margin": 0.3, "all methods": {"on_each_member's_sign": {"agree": 4, "disagree": 0}, "on_each_pair's_order": {"agree": 5, "disagree": 0, "too_close_to_tell": 1}}, "r²SCAN against r²SCAN+rVV10": {"on_each_member's_sign": {"agree": 4, "disagree": 0}, "on_each_pair's_order": {"agree": 5, "disagree": 0, "too_close_to_tell": 1}, "mean_difference": 0.875, "mean_absolute_difference_as_percent_of_the_mean_size": 3.4, "mean_absolute_difference_in_changes_between_members_as_percent_of_their_mean_size": 13.7}, "PBEsol against r²SCAN+rVV10": {"on_each_member's_sign": {"agree": 4, "disagree": 0}, "on_each_pair's_order": {"agree": 5, "disagree": 0, "too_close_to_tell": 1}, "mean_difference": 1.35, "mean_absolute_difference_as_percent_of_the_mean_size": 5.2, "mean_absolute_difference_in_changes_between_members_as_percent_of_their_mean_size": 7.8}, "LDA against r²SCAN+rVV10": {"on_each_member's_sign": {"agree": 4, "disagree": 0}, "on_each_pair's_order": {"agree": 5, "disagree": 0, "too_close_to_tell": 1}, "mean_difference": -0.6, "mean_absolute_difference_as_percent_of_the_mean_size": 2.3, "mean_absolute_difference_in_changes_between_members_as_percent_of_their_mean_size": 11.8}, "HSE06 against r²SCAN+rVV10": {"on_each_member's_sign": {"agree": 4, "disagree": 0}, "on_each_pair's_order": {"agree": 5, "disagree": 0, "too_close_to_tell": 1}, "mean_difference": -0.15, "mean_absolute_difference_as_percent_of_the_mean_size": 0.6, "mean_absolute_difference_in_changes_between_members_as_percent_of_their_mean_size": 11.8}}}, {"quantity": "the polar phase's e33, in C/m²", "methods_and_checks": ["DFT, for one domain at 0 K, from structures that the learned potential PET-MAD proposed. Each functional has its own relaxations. Signs are for an axis along the polarisation, as counted from the fluorite structure. This quantity wasn't checked against measurements in HfO2 or ZrO2."], "members": [{"member": "n = 0 (Zr32O64)", "r²SCAN+rVV10": -1.66, "r²SCAN": -1.48, "PBEsol": -1.56, "LDA": -1.78, "HSE06": -1.41}, {"member": "n = 1 (Zr30ScNbO64)", "r²SCAN+rVV10": -1.66, "r²SCAN": -1.51, "PBEsol": -1.56, "LDA": -1.76, "HSE06": -1.45}, {"member": "n = 2 (Zr28Sc2Nb2O64)", "r²SCAN+rVV10": -1.66, "r²SCAN": -1.52, "PBEsol": -1.56, "LDA": -1.75, "HSE06": -1.47}, {"member": "n = 4 (Zr24Sc4Nb4O64)", "r²SCAN+rVV10": -1.71, "r²SCAN": -1.64, "PBEsol": -1.6, "LDA": -1.75, "HSE06": -1.64}], "agreement": {"margin": 0.015, "all methods": {"on_each_member's_sign": {"agree": 4, "disagree": 0}, "on_each_pair's_order": {"agree": 0, "disagree": 3, "too_close_to_tell": 3}}, "r²SCAN against r²SCAN+rVV10": {"on_each_member's_sign": {"agree": 4, "disagree": 0}, "on_each_pair's_order": {"agree": 3, "disagree": 0, "too_close_to_tell": 3}, "mean_difference": 0.135, "mean_absolute_difference_as_percent_of_the_mean_size": 8.1, "mean_absolute_difference_in_changes_between_members_as_percent_of_their_mean_size": 226.7}, "PBEsol against r²SCAN+rVV10": {"on_each_member's_sign": {"agree": 4, "disagree": 0}, "on_each_pair's_order": {"agree": 3, "disagree": 0, "too_close_to_tell": 3}, "mean_difference": 0.102, "mean_absolute_difference_as_percent_of_the_mean_size": 6.1, "mean_absolute_difference_in_changes_between_members_as_percent_of_their_mean_size": 20.0}, "LDA against r²SCAN+rVV10": {"on_each_member's_sign": {"agree": 4, "disagree": 0}, "on_each_pair's_order": {"agree": 0, "disagree": 1, "too_close_to_tell": 5}, "mean_difference": -0.0875, "mean_absolute_difference_as_percent_of_the_mean_size": 5.2, "mean_absolute_difference_in_changes_between_members_as_percent_of_their_mean_size": 166.7}, "HSE06 against r²SCAN+rVV10": {"on_each_member's_sign": {"agree": 4, "disagree": 0}, "on_each_pair's_order": {"agree": 3, "disagree": 0, "too_close_to_tell": 3}, "mean_difference": 0.18, "mean_absolute_difference_as_percent_of_the_mean_size": 10.8, "mean_absolute_difference_in_changes_between_members_as_percent_of_their_mean_size": 373.3}}}, {"quantity": "the polar phase's d33 with its plane clamped, in pm/V", "methods_and_checks": ["DFT, for one domain at 0 K, from structures that the learned potential PET-MAD proposed. Each functional has its own relaxations. Signs are for an axis along the polarisation, as counted from the fluorite structure. This quantity wasn't checked against measurements in HfO2 or ZrO2."], "members": [{"member": "n = 0 (Zr32O64)", "r²SCAN+rVV10": -4.43, "r²SCAN": -3.9, "PBEsol": -4.29, "LDA": -4.76, "HSE06": -3.56}, {"member": "n = 1 (Zr30ScNbO64)", "r²SCAN+rVV10": -4.46, "r²SCAN": -3.99, "PBEsol": -4.3, "LDA": -4.73, "HSE06": -3.67}, {"member": "n = 2 (Zr28Sc2Nb2O64)", "r²SCAN+rVV10": -4.48, "r²SCAN": -4.06, "PBEsol": -4.33, "LDA": -4.73, "HSE06": -3.76}, {"member": "n = 4 (Zr24Sc4Nb4O64)", "r²SCAN+rVV10": -4.71, "r²SCAN": -4.48, "PBEsol": -4.53, "LDA": -4.81, "HSE06": -4.35}], "agreement": {"margin": 0.05, "all methods": {"on_each_member's_sign": {"agree": 4, "disagree": 0}, "on_each_pair's_order": {"agree": 2, "disagree": 0, "too_close_to_tell": 4}}, "r²SCAN against r²SCAN+rVV10": {"on_each_member's_sign": {"agree": 4, "disagree": 0}, "on_each_pair's_order": {"agree": 3, "disagree": 0, "too_close_to_tell": 3}, "mean_difference": 0.412, "mean_absolute_difference_as_percent_of_the_mean_size": 9.1, "mean_absolute_difference_in_changes_between_members_as_percent_of_their_mean_size": 110.5}, "PBEsol against r²SCAN+rVV10": {"on_each_member's_sign": {"agree": 4, "disagree": 0}, "on_each_pair's_order": {"agree": 3, "disagree": 0, "too_close_to_tell": 3}, "mean_difference": 0.157, "mean_absolute_difference_as_percent_of_the_mean_size": 3.5, "mean_absolute_difference_in_changes_between_members_as_percent_of_their_mean_size": 15.1}, "LDA against r²SCAN+rVV10": {"on_each_member's_sign": {"agree": 4, "disagree": 0}, "on_each_pair's_order": {"agree": 2, "disagree": 0, "too_close_to_tell": 4}, "mean_difference": -0.238, "mean_absolute_difference_as_percent_of_the_mean_size": 5.3, "mean_absolute_difference_in_changes_between_members_as_percent_of_their_mean_size": 82.6}, "HSE06 against r²SCAN+rVV10": {"on_each_member's_sign": {"agree": 4, "disagree": 0}, "on_each_pair's_order": {"agree": 3, "disagree": 0, "too_close_to_tell": 3}, "mean_difference": 0.685, "mean_absolute_difference_as_percent_of_the_mean_size": 15.2, "mean_absolute_difference_in_changes_between_members_as_percent_of_their_mean_size": 186.0}}}, {"quantity": "the tetragonal phase's mean static permittivity", "methods_and_checks": ["DFT, for one domain at 0 K, from structures that the learned potential PET-MAD proposed. Each functional has its own relaxations. Against measurements, the static permittivity of stress-free cells in r²SCAN+rVV10 had errors of −31 to +145% (8 values) in HfO2 and its alloys and −11 to +27% (6 values) in ZrO2 and its alloys."], "members": [{"member": "n = 0 (Zr32O64)", "r²SCAN+rVV10": 48.7, "r²SCAN": 56.8, "PBEsol": 51.5, "LDA": 40.2, "HSE06": 52.3}, {"member": "n = 1 (Zr30ScNbO64)", "r²SCAN+rVV10": 50.5, "r²SCAN": 58.9, "PBEsol": 54.0, "LDA": 41.4, "HSE06": 54.9}, {"member": "n = 2 (Zr28Sc2Nb2O64)", "r²SCAN+rVV10": 52.2, "r²SCAN": 59.7, "PBEsol": 56.5, "LDA": 44.0, "HSE06": 56.4}, {"member": "n = 4 (Zr24Sc4Nb4O64)", "r²SCAN+rVV10": 46.4, "r²SCAN": 50.0, "PBEsol": 50.5, "LDA": 40.3, "HSE06": 53.8}], "agreement": {"margin": 0.4, "all methods": {"on_each_member's_sign": {"agree": 4, "disagree": 0}, "on_each_pair's_order": {"agree": 5, "disagree": 1}}, "r²SCAN against r²SCAN+rVV10": {"on_each_member's_sign": {"agree": 4, "disagree": 0}, "on_each_pair's_order": {"agree": 6, "disagree": 0}, "mean_difference": 6.9, "mean_absolute_difference_as_percent_of_the_mean_size": 14.0, "mean_absolute_difference_in_changes_between_members_as_percent_of_their_mean_size": 78.1}, "PBEsol against r²SCAN+rVV10": {"on_each_member's_sign": {"agree": 4, "disagree": 0}, "on_each_pair's_order": {"agree": 6, "disagree": 0}, "mean_difference": 3.67, "mean_absolute_difference_as_percent_of_the_mean_size": 7.4, "mean_absolute_difference_in_changes_between_members_as_percent_of_their_mean_size": 26.6}, "LDA against r²SCAN+rVV10": {"on_each_member's_sign": {"agree": 4, "disagree": 0}, "on_each_pair's_order": {"agree": 5, "disagree": 0, "too_close_to_tell": 1}, "mean_difference": -7.98, "mean_absolute_difference_as_percent_of_the_mean_size": 16.1, "mean_absolute_difference_in_changes_between_members_as_percent_of_their_mean_size": 48.4}, "HSE06 against r²SCAN+rVV10": {"on_each_member's_sign": {"agree": 4, "disagree": 0}, "on_each_pair's_order": {"agree": 5, "disagree": 1}, "mean_difference": 4.9, "mean_absolute_difference_as_percent_of_the_mean_size": 9.9, "mean_absolute_difference_in_changes_between_members_as_percent_of_their_mean_size": 60.4}}}, {"quantity": "the monoclinic phase's mean static permittivity", "methods_and_checks": ["DFT, for one domain at 0 K, from structures that the learned potential PET-MAD proposed. Each functional has its own relaxations. Against measurements, the static permittivity of stress-free cells in r²SCAN+rVV10 had errors of −31 to +145% (8 values) in HfO2 and its alloys and −11 to +27% (6 values) in ZrO2 and its alloys."], "members": [{"member": "n = 0 (Zr32O64)", "r²SCAN+rVV10": 19.8, "r²SCAN": 20.1, "PBEsol": 20.6, "LDA": 19.5, "HSE06": 19.2}, {"member": "n = 1 (Zr30ScNbO64)", "r²SCAN+rVV10": 20.1, "r²SCAN": 20.4, "PBEsol": 21.0, "LDA": 19.8, "HSE06": 19.6}, {"member": "n = 2 (Zr28Sc2Nb2O64)", "r²SCAN+rVV10": 20.6, "r²SCAN": 20.9, "PBEsol": 21.4, "LDA": 20.2, "HSE06": 20.1}, {"member": "n = 4 (Zr24Sc4Nb4O64)", "r²SCAN+rVV10": 21.1, "r²SCAN": 21.4, "PBEsol": 22.0, "LDA": 20.8, "HSE06": 20.5}], "agreement": {"margin": 0.2, "all methods": {"on_each_member's_sign": {"agree": 4, "disagree": 0}, "on_each_pair's_order": {"agree": 6, "disagree": 0}}, "r²SCAN against r²SCAN+rVV10": {"on_each_member's_sign": {"agree": 4, "disagree": 0}, "on_each_pair's_order": {"agree": 6, "disagree": 0}, "mean_difference": 0.3, "mean_absolute_difference_as_percent_of_the_mean_size": 1.5, "mean_absolute_difference_in_changes_between_members_as_percent_of_their_mean_size": 0.0}, "PBEsol against r²SCAN+rVV10": {"on_each_member's_sign": {"agree": 4, "disagree": 0}, "on_each_pair's_order": {"agree": 6, "disagree": 0}, "mean_difference": 0.85, "mean_absolute_difference_as_percent_of_the_mean_size": 4.2, "mean_absolute_difference_in_changes_between_members_as_percent_of_their_mean_size": 9.1}, "LDA against r²SCAN+rVV10": {"on_each_member's_sign": {"agree": 4, "disagree": 0}, "on_each_pair's_order": {"agree": 6, "disagree": 0}, "mean_difference": -0.325, "mean_absolute_difference_as_percent_of_the_mean_size": 1.6, "mean_absolute_difference_in_changes_between_members_as_percent_of_their_mean_size": 6.8}, "HSE06 against r²SCAN+rVV10": {"on_each_member's_sign": {"agree": 4, "disagree": 0}, "on_each_pair's_order": {"agree": 6, "disagree": 0}, "mean_difference": -0.55, "mean_absolute_difference_as_percent_of_the_mean_size": 2.7, "mean_absolute_difference_in_changes_between_members_as_percent_of_their_mean_size": 9.1}}}]}